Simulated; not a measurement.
{"formula": "Ta5Cu4Si4", "space_group": "I4/m", "property": "electric field gradients and quadrupole couplings", "method": {"name": "r²SCAN", "program": "dft", "known_error": "In our tests on 74 crystals, 83 quadrupole couplings of various elements lay typically 10% from the measured ones, and within 25% four times in five, though small ones can be far off."}, "notes": ["The gradients are for atoms at rest. Vzz is the tensor's principal value of largest size. A coupling is the size of eQVzz/h, for the isotope's tabulated quadrupole moment Q (Stone, IAEA, INDC(NDS)-0833, 2021). A site's number counts its element's sites in the structure's order.", "Spin–orbit coupling is left out, which can move the gradients at and beside Ta. In our tests it moved some heavy elements' by next to nothing, and Bi's in Bi₂Se₃ by over half."], "caution": "Some of these results are doubtful; see the notes after them.", "structure": {"cell": {"a": 10.111, "c": 3.593}, "sites": [["Ta", "2a", 0, 0, 0], ["Ta", "8h", 0.3044, 0.3707, 0], ["Cu", "8h", 0.104, 0.5817, 0], ["Si", "8h", 0.0589, 0.2532, 0]], "relaxed_in": "r²SCAN", "starting_structure": "a calculated one, made by putting other elements into a structure from the Materials Project or the Crystallography Open Database and relaxing it with the learned potential PET-OMat"}, "values": {"sites": {"Ta1": {"Vzz_1e21_V_per_m2": 5.93, "asymmetry": 0.0, "isotope": "181Ta", "quadrupole_coupling_size_MHz": 455, "highest_NQR_line_MHz": 97.5}, "Ta2": {"Vzz_1e21_V_per_m2": -11.2, "asymmetry": 0.23, "isotope": "181Ta", "quadrupole_coupling_size_MHz": 855, "highest_NQR_line_MHz": 182}, "Cu": {"Vzz_1e21_V_per_m2": -1.09, "asymmetry": 0.08, "Vzz_axis": "at right angles to c", "isotope": "63Cu", "quadrupole_coupling_size_MHz": 5.82, "highest_NQR_line_MHz": 2.92}, "Si": {"Vzz_1e21_V_per_m2": 0.81, "asymmetry": 0.06}}}, "ground_state": {"method": "r²SCAN", "program": "dft", "energy_above_hull_meV_per_atom": 0, "magnetic_order": "none"}, "notes_on_the_results": {"notes": ["Among the atoms of Cu, Vzz lies along 2 different directions.", "By Löwdin's projections, Cu's d orbitals hold 9.69 electrons, and dxy + dx²−y² − (dxz + dyz)/2 − dz² is −0.02, with z along the axis of Vzz. These counts move charge from anions to cations, so they compare only between sites with like neighbours, and to about 0.03 electron. A positive imbalance makes Vzz more positive, but uneven p orbitals, which aren't counted, often outweigh it.", "At Ta1, Ta2 and Si, a coarser mesh of k-points may change the gradient by up to a quarter, or by 0.04 × 10²¹ V/m² where it is small."]}, "run_times": {"this_property": ["r²SCAN single point with electric field gradients, 2 runs (13 atoms): 11 s (648 k-points) and 17 s (1,029 k-points) on 16 vCPUs (AMD EPYC).", "r²SCAN single point (13 atoms, 648 k-points): 13 s on 16 vCPUs (AMD EPYC).", "Together these used 11 vCPU-minutes."]}}